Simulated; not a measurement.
{"formula": "Y2Cu2Se", "space_group": "R-3m", "property": "electric field gradients and quadrupole couplings", "method": {"name": "r²SCAN", "program": "dft", "known_error": "In our tests on 74 crystals, 83 quadrupole couplings of various elements lay typically 10% from the measured ones, and within 25% four times in five, though small ones can be far off."}, "notes": ["The gradients are for atoms at rest. Vzz is the tensor's principal value of largest size. A coupling is the size of eQVzz/h, for the isotope's tabulated quadrupole moment Q (Stone, IAEA, INDC(NDS)-0833, 2021)."], "caution": "Some of these results are doubtful; see the notes after them.", "structure": {"cell": {"a": 4.045, "c": 22.345}, "sites": [["Y", "6c", 0, 0, 0.4154], ["Cu", "6c", 0, 0, 0.1693], ["Se", "3a", 0, 0, 0]], "relaxed_in": "r²SCAN", "starting_structure": "a calculated one from the Alexandria database"}, "values": {"sites": {"Y": {"Vzz_1e21_V_per_m2": -4.33, "asymmetry": 0.0}, "Cu": {"Vzz_1e21_V_per_m2": 4.37, "asymmetry": 0.0, "Vzz_axis": "along c", "isotope": "63Cu", "quadrupole_coupling_size_MHz": 23.3, "highest_NQR_line_MHz": 11.6}, "Se": {"Vzz_1e21_V_per_m2": -0.94, "asymmetry": 0.0}}}, "ground_state": {"method": "r²SCAN", "program": "dft", "energy_above_hull_meV_per_atom": 18, "magnetic_order": "none"}, "notes_on_the_results": {"notes": ["By Löwdin's projections, Cu's d orbitals hold 9.72 electrons, and dxy + dx²−y² − (dxz + dyz)/2 − dz² is 0.00, with z along the axis of Vzz. These counts move charge from anions to cations, so they compare only between sites with like neighbours, and to about 0.03 electron. A positive imbalance makes Vzz more positive, but uneven p orbitals, which aren't counted, often outweigh it.", "At Y and Se, a coarser mesh of k-points may change the gradient by up to a quarter, or by 0.04 × 10²¹ V/m² where it is small."]}, "run_times": {"this_property": ["r²SCAN single point with electric field gradients (5 atoms, 4,000 k-points): 20 s on 16 vCPUs (AMD EPYC).", "r²SCAN single point with electric field gradients (5 atoms, 2,048 k-points): 26 s on 4 vCPUs (AMD EPYC).", "r²SCAN single point (5 atoms, 864 k-points): 9 s on 4 vCPUs (AMD EPYC).", "Together these used 7.7 vCPU-minutes."]}}